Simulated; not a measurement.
{"formula": "ScCo3B", "space_group": "Pm-3m", "property": "optical response and colour of a metal", "method": {"name": "r²SCAN", "program": "dft", "known_error": "In our tests on 21 metals, its reflectance near 633 nm missed the measured one by 4 percentage points in the median, but by 19 to 28 in copper, TiN and AuAl₂, and in an earlier test by 38 in VN."}, "notes": ["The spectrum is that of independent particles, without local fields or spin–orbit coupling. The free electrons' damping isn't calculated, but taken as 0.1 eV. The transitions between bands are smeared by 0.1 eV, and their lifetimes, which would smooth peaks and dips, are left out.", "A reflectance is a flat surface's at normal incidence, and the colour is that of its mirror reflection in daylight. They and ε are means over polarisations. The film is free-standing and has that mean ε, and the sunlight is AM1.5G. The sphere is far smaller than the wavelength, and a value for a range is a mean over photon energy.", "These are the figures of the magnetic order that is given, and can change much with that order. The plasma energy and colour can be far off if the moments are false. Its magnetic order, with its orbitals, has less symmetry than the structure, and so adds to any difference between polarisations. Domains, or warmth, would average that part out.", "The lowest plasmon is taken as the first energy at which ε₁ rises through zero with an ε₂ under 2, or under 5 if that zero is sharp. The strongest peak of energy loss can lie far higher. Over 8 eV ε₁ often grazes zero, so the plasmon can be many eV wide, and another zero could have counted. Its energy hasn't been tested against measurement.", "The remaining notes are on the crystal's structure and ground state.", "r²SCAN puts the magnetic metals Cr, Fe and Co too low in energy beside many of their compounds, so one that has been made can seem unstable, most of all where that element is among its competing phases.", "r²SCAN can give a metal moments that are too large, or that the real one lacks, and can choose the wrong order."], "caution": "The crystal's structure or ground state is in some doubt; see the notes after the results.", "structure": {"cell": {"a": 3.849}, "sites": [["Sc", "1a", 0, 0, 0], ["Co", "3c", 0, 0.5, 0.5], ["B", "1b", 0.5, 0.5, 0.5]], "relaxed_in": "r²SCAN", "starting_structure": "a calculated one from the Alexandria database"}, "values": {"unscreened_plasma_energy_of_free_electrons_eV": 2.05, "polarisation_of_plasmon_and_onset": "in the direction in which the crystal conducts best", "lowest_plasmon_eV": 16.33, "interband_onset_eV": null, "reflectance_percent": {"450 nm": 50, "550 nm": 53, "633 nm": 55, "650 nm": 56}, "permittivity_at_633_nm": {"ε1": 2.0, "ε2": 24}, "interband_ε2": {"0.5 eV": 25, "0.75 eV": 30, "1 eV": 27, "1.25 eV": 27, "1.5 eV": 35, "2 eV": 22, "3 eV": 15, "5 eV": 8.0}, "colour_CIELAB": {"L*": 78, "a*": -2, "b*": 3, "C*": 3}, "sunlight_absorbed_by_an_opaque_piece_percent": 46, "daylight_through_a_10_nm_film_percent": 20, "width_of_hyperbolic_range_eV": null, "absorption_of_a_small_sphere_in_water_um2_per_um3": {"400 to 700 nm": 13, "700 to 1350 nm": 3.3}, "mean_interband_ε2_from_800_to_2500_nm": 29}, "ground_state": {"method": "r²SCAN", "program": "dft", "energy_above_hull_meV_per_atom": 97, "magnetic_order": "ferrimagnetic", "kind_of_order_is_decided_in_this_method": false}, "notes_on_the_results": {"notes": ["The free electrons' plasma energy is 2.05 eV (2.2 along b, 2.2 along a and 1.6 along c). The plasmon is given for light polarised in the direction in which the crystal conducts best. That polarisation's ε₁ first rises through zero at 0.32 eV, but with an ε₂ of 35 that is too damped to count as a plasmon. The lowest zero that is sharp, or has little loss, is the plasmon at 16.33 eV.", "Up to 8 eV, the mean ε₂ of the transitions between bands has local peaks of 30 at 0.8 eV and 35 at 1.5 eV. For light polarised in the direction in which the crystal conducts best, the ε₂ of the transitions between bands is already over 1 at 0.3 eV, the lowest energy that is looked at, so no onset is given. A clear window, in which it stays under 1 just above the plasmon, is looked for only where the plasmon lies under 5 eV.", "The absorption of a small sphere of it in water has no strong, clear peak between 0.5 and 5 eV, but rises to 63 μm² per μm³ by 5 eV. The sphere's plasmon needs ε₁ near −3.5 and a small ε₂.", "From 5.63 eV to 5.81 eV, ε₁ is negative for one polarisation and positive for another, and that is the widest of several such stretches. But to count as hyperbolic it has to be larger in size than ε₂ in both, and no such range is 0.05 eV wide. Within that stretch it comes nearest at 5.72 eV, where ε is −0.31 + 6.8i along a and 0.19 + 7.2i along c.", "The order of its spins splits polarisations that the structure makes alike, so its contrast between polarisations and any hyperbolic range may owe something to that order, and aren't given as values.", "The remaining notes are on the crystal's structure and ground state.", "The magnetic order is undecided, since the lowest states are too close to rank with confidence.", "In its magnetic order, a distortion strains the crystal by up to 0.8%, which is averaged out in the structure that is given."]}, "run_times": {"this_property": ["r²SCAN single point with independent-particle optics (10 atoms, 1,024 k-points, 145 bands, k·p interpolation between the k-points, spin-polarised): 81 s on 16 vCPUs (Intel Xeon)."]}}